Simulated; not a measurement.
{"formula": "Cu6Zn5Ge", "space_group": "P2/m", "property": "optical response and colour of a metal", "method": {"name": "r²SCAN", "program": "dft", "known_error": "In our tests on 21 metals, its reflectance near 633 nm missed the measured one by 4 percentage points in the median, but by 19 to 28 in copper, TiN and AuAl₂, and in an earlier test by 38 in VN."}, "notes": ["The spectrum is that of independent particles, without local fields or spin–orbit coupling. The free electrons' damping isn't calculated, but taken as 0.1 eV. The transitions between bands are smeared by 0.1 eV, and their lifetimes, which would smooth peaks and dips, are left out.", "A reflectance is a flat surface's at normal incidence, and the colour is that of its mirror reflection in daylight. They and ε are means over polarisations. The film is free-standing and has that mean ε, and the sunlight is AM1.5G. The sphere is far smaller than the wavelength, and a value for a range is a mean over photon energy.", "r²SCAN puts the filled d bands of Cu too high, so any transitions from them begin too low, in a true metal by some tenths of an eV.", "The lowest plasmon is taken as the first energy at which ε₁ rises through zero with an ε₂ under 2, or under 5 if that zero is sharp. The strongest peak of energy loss can lie far higher. Over 8 eV ε₁ often grazes zero, so the plasmon can be many eV wide, and another zero could have counted. Its energy hasn't been tested against measurement."], "structure": {"cell": {"a": 4.369, "b": 5.472, "c": 6.569, "beta": 104.78}, "sites": [["Cu", "2i", 0, 0.2488, 0], ["Cu", "4o", 0.253, 0.2476, 0.6697], ["Zn", "1d", 0.5, 0, 0], ["Zn", "2m", 0.2401, 0, 0.3369], ["Zn", "2n", 0.2419, 0.5, 0.343], ["Ge", "1e", 0.5, 0.5, 0]], "relaxed_in": "r²SCAN", "starting_structure": "a calculated one from the Alexandria database"}, "values": {"unscreened_plasma_energy_of_free_electrons_eV": 7.23, "least_unscreened_plasma_energy_over_polarisations_eV": 7.07, "polarisation_of_plasmon_and_onset": "none, as they are those of the mean ε", "lowest_plasmon_eV": 14.0, "interband_onset_eV": null, "reflectance_percent": {"450 nm": 60, "550 nm": 69, "633 nm": 74, "650 nm": 75}, "permittivity_at_633_nm": {"ε1": -17, "ε2": 15}, "interband_ε2": {"0.5 eV": 109, "0.75 eV": 50, "1 eV": 30, "1.25 eV": 24, "1.5 eV": 22, "2 eV": 14, "3 eV": 11, "5 eV": 6.7}, "plasmonic_quality_−ε1/ε2_at_633_nm": 1.1, "colour_CIELAB": {"L*": 87, "a*": 1, "b*": 8, "C*": 8}, "sunlight_absorbed_by_an_opaque_piece_percent": 24, "daylight_through_a_10_nm_film_percent": 26, "width_of_hyperbolic_range_eV": 0.0, "absorption_of_a_small_sphere_in_water_um2_per_um3": {"400 to 700 nm": 17, "700 to 1350 nm": 2.6}, "mean_interband_ε2_from_800_to_2500_nm": 40}, "ground_state": {"method": "r²SCAN", "program": "dft", "energy_above_hull_meV_per_atom": 44, "magnetic_order": "none"}, "notes_on_the_results": {"notes": ["The free electrons' plasma energy is 7.23 eV (7.5 nearly perpendicular to the bc plane, 7.1 at 5° from c and 7.1 along b). With the transitions between bands, the lowest plasmon lies at 14.00 eV, where the mean ε₁ rises through zero and ε₂, with the free electrons' part, is 1.0.", "The mean ε₂ of the transitions between bands is already over 1 at 0.3 eV, the lowest energy that is looked at, so no onset is given. A clear window, in which it stays under 1 just above the plasmon, is looked for only where the plasmon lies under 5 eV.", "At 633 nm, depending on the polarisation, the reflectance runs from 73 to 77%, a contrast of 4 points.", "The absorption of a small sphere of it in water has no strong, clear peak between 0.5 and 5 eV, but rises to 80 μm² per μm³ by 5 eV. The sphere's plasmon needs ε₁ near −3.5 and a small ε₂."]}, "run_times": {"this_property": ["r²SCAN single point with independent-particle optics (12 atoms, 400 k-points, 200-point k-mesh for the optics, 145 bands, k·p interpolation between the k-points): 59 s on 16 vCPUs (AMD EPYC)."]}}